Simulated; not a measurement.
{"formula": "PdCrO2", "space_group": "R-3m", "property": "shifts of the vibrations at Γ with pressure", "method": {"name": "harmonic modes at Γ, from force constants by displacements in r²SCAN+U, in cells with 2% less and more volume, with the shape and atoms relaxed, in the same magnetic order", "program": "The DFT code, with our own scripts for the modes and their slopes", "known_error": "In our only test on a metal, Sb, the slope was nearly twice the measured one, while in 14 insulators without moments, half of 62 measured slopes, all under 10 cm⁻¹ per GPa, were met within 0.4."}, "notes": ["A Grüneisen parameter is −d ln ν/d ln V, and a slope is that times the frequency over the bulk modulus, both at zero pressure and 0 K.", "In our tests, two codes' Grüneisen parameters differed by up to 0.15 for lines above 170 cm⁻¹, and mostly by up to 0.4 for those from 90 to 150, and none under 90 was compared. For a line near 90 cm⁻¹ that pressure softens fast, they were −5.9 and −4.4.", "In our tests on 20 non-magnetic metals in r²SCAN, 1.5 times the k-points along each axis changed the highest line's Grüneisen parameter by 3% or less in 18, and by 10 and 14% in the other two.", "The magnetic order lowers the symmetry, and so splits some lines. Their means are given.", "The k-points can move a metal's low modes far: in our tests a denser mesh raised one by half in one metal, and made a large imaginary one real in another.", "The remaining notes are on the crystal's structure and ground state.", "A non-collinear magnetic order, of which none was calculated, may be lower.", "r²SCAN+U can choose the wrong magnetic order, or give one to a crystal that really has none."], "caution": "Some of these results are doubtful; see the notes after them.", "values": {"highest_mode_slope_cm-1_per_GPa": 4.7, "highest_mode_gruneisen_parameter": 1.2, "least_gruneisen_parameter_of_modes_from_50_cm-1": 0.3, "modes": [{"frequency_cm-1": 155, "symmetry": "Eu", "allowed_in": "infrared", "gruneisen_parameter": 0.3, "slope_cm-1_per_GPa": 0.2, "kinetic_energy_and_motion": "Pd 44%, Cr 43%"}, {"frequency_cm-1": 325, "symmetry": "A2u", "allowed_in": "infrared", "gruneisen_parameter": 1.46, "slope_cm-1_per_GPa": 2.7, "kinetic_energy_and_motion": "Cr 53%, Pd 41%"}, {"frequency_cm-1": 475, "symmetry": "Eg", "allowed_in": "Raman", "gruneisen_parameter": 0.94, "slope_cm-1_per_GPa": 2.5, "kinetic_energy_and_motion": "O 100%; stretches Cr–O"}, {"frequency_cm-1": 537, "symmetry": "Eu", "allowed_in": "infrared", "gruneisen_parameter": 1.27, "slope_cm-1_per_GPa": 3.8, "kinetic_energy_and_motion": "O 70%, Cr 30%; stretches Cr–O"}, {"frequency_cm-1": 663, "symmetry": "A2u", "allowed_in": "infrared", "gruneisen_parameter": 1.48, "slope_cm-1_per_GPa": 5.5, "kinetic_energy_and_motion": "O 77%, Cr 20%; stretches Cr–O and Pd–O"}, {"frequency_cm-1": 695, "symmetry": "A1g", "allowed_in": "Raman", "gruneisen_parameter": 1.2, "slope_cm-1_per_GPa": 4.7, "kinetic_energy_and_motion": "O 100%; stretches Pd–O and Cr–O"}], "bulk_modulus_GPa": 177, "percent_change_of_axes_for_1_percent_of_volume": {"a": 0.45, "c": 0.11}}, "structure": {"cell": {"a": 2.929, "c": 18.145}, "sites": [["Pd", "3a", 0, 0, 0], ["Cr", "3b", 0, 0, 0.5], ["O", "6c", 0, 0, 0.1106]], "relaxed_in": "r²SCAN+U (U = 1 eV on Cr)", "starting_structure": "a calculated one from the Materials Project"}, "ground_state": {"method": "r²SCAN+U", "program": "dft", "energy_above_hull_meV_per_atom": 0, "magnetic_order": "antiferromagnetic"}, "notes_on_the_results": {"notes": ["If it's really a metal, free electrons largely hide the infrared lines.", "A separate calculation of its harmonic spectrum, by frozen waves, found no imaginary mode at its own wavevectors.", "The remaining notes are on the crystal's structure and ground state.", "In its magnetic order, a distortion strains the crystal by up to 0.4% and shifts atoms by up to 0.02 Å, which is averaged out in the structure that is given.", "The crystal comes out as a metal with its U, which suits insulators: a U favours moments, and an order of charges or orbitals that would open a gap can be missed."]}, "run_times": {"this_property": ["r²SCAN+U relaxation in a fixed cell, 7 runs (16 atoms, 490 k-points, spin-polarised): from 27 s (2 steps) to 50 s (4 steps) on 16 vCPUs (AMD EPYC), summing to 4.7 min.", "r²SCAN+U finite-difference Γ-point phonons with their ground state, 3 runs (16 atoms, 490 k-points, spin-polarised): 26 to 61 min each on 16 vCPUs, summing to 2.4 h.", "Together these used 40 vCPU-hours."]}}